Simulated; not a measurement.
{"formula": "K2Ni3Te4", "space_group": "Fmmm", "property": "effective masses", "method": {"name": "r²SCAN+rVV10 without spin–orbit coupling or phonons, as the bare bands' conductivity masses, averaged over each edge's carriers at 300 K", "program": "The DFT code and BoltzTraP2 26.3.1", "known_error": "We have no test on the edges of a gap that may lie between d levels, whose masses depend strongly on the functional."}, "notes": ["A carrier's mass is the harmonic mean over directions.", "The distance to the next band is the least at one k-point, among the states within 0.1 eV of the edge.", "Spin–orbit coupling on its heavy atoms can change the masses markedly.", "Coordinates of k are in the reciprocal axes of the conventional cell.", "The remaining notes are on the crystal's structure and ground state.", "Without spin–orbit coupling, a narrow gap in r²SCAN+rVV10 of a compound of Sb, Te, Hg or Tl can be too wide as well as too narrow."], "caution": "Some of these results are doubtful; see the notes after them.", "structure": {"cell": {"a": 6.317, "b": 11.366, "c": 13.495}, "sites": [["K", "8i", 0, 0, 0.3608], ["Ni", "4a", 0, 0, 0], ["Ni", "8e", 0.25, 0.25, 0], ["Te", "16m", 0, 0.1629, 0.1229]], "relaxed_in": "r²SCAN+rVV10", "starting_structure": "a calculated one from the Alexandria database"}, "values": {"electron_mass_mₑ": 0.61, "electron_masses_by_direction_mₑ": {"along a": 0.46, "along c": 0.6, "along b": 0.94}, "electron_density_of_states_mass_mₑ": 0.98, "effective_density_of_conduction_states_at_300_K_per_cm3": 2.4e+19, "conduction_bottom_at": "near k = (0.46, 0, 1)", "distance_to_the_next_conduction_band_eV": 0.86, "hole_mass_mₑ": 0.72, "hole_masses_by_direction_mₑ": {"along b": 0.49, "along a": 0.55, "along c": 3.1}, "hole_density_of_states_mass_mₑ": 1.3, "effective_density_of_valence_states_at_300_K_per_cm3": 3.9e+19, "valence_top_at": "near k = (0.61, 0, 0)", "distance_to_the_next_valence_band_eV": 0.64}, "ground_state": {"method": "r²SCAN+rVV10", "program": "dft", "energy_above_hull_meV_per_atom": 51, "magnetic_order": "none"}, "notes_on_the_results": {"notes": ["The gap of these bands, 0.16 eV, is well under HSE06's with spin–orbit coupling, 0.90, but HSE06 can overstate the gaps of such compounds, so either may be the nearer."]}, "run_times": {"this_property": ["r²SCAN+rVV10 single point with band energies, 6 runs (9 atoms, 5×5×5 k-mesh): from 4 s (bands at 51 k-points) to 24 s (bands at 320 k-points) on 16 vCPUs, summing to 89 s.", "r²SCAN+rVV10 single point with band energies (9 atoms, 5×5×5 k-mesh, bands at 2 k-points): 15 s on 4 vCPUs (Intel Xeon).", "BoltzTraP2, band interpolation and Boltzmann transport (9 atoms, 3 bands, 619 irreducible k-points): 17 s on 4 vCPUs (AMD EPYC).", "Together these used 26 vCPU-minutes."]}}